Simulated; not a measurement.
{"formula": "Sr3FeNb2O9", "space_group": "P-1", "property": "magnetic ground state among collinear orders", "method": {"name": "r²SCAN+U (U = 2.5 eV on Fe)", "program": "dft", "known_error": "On oxides and halides with a U in our tests, it told rightly whether a magnet has a net moment or is an antiferromagnet in 158 of 184, missed measured ordered moments by 0.3 μB on average, and gave an order to 10 of 11 that really have none. Its competing phases and elements may have used one too. Put on one zero, their energies agreed within 0.13 meV per atom in nine of ten, but about one magnetic run in fifty ended in another state."}, "notes": ["The moments are spins alone, and a site's is that within a sphere whose radius is about 0.4 of its atom's shortest bond.", "A label such as O4 counts that element's sites, in the structure's order.", "In our tests on oxides, the gap in r²SCAN with a U missed measured ones by 0.5 eV on average, and was about as often too wide as too narrow.", "With a U, an order of the d orbitals can distort a crystal far more than it really does."], "caution": "Some of these results are doubtful; see the notes after them.", "values": {"magnetic_order": "antiferromagnetic", "kind_of_order_is_decided_in_this_method": true, "net_moment_μB_per_formula_unit": 0.0, "site_moments_μB": {"Fe": [3.42, -3.42], "O4": [0.04, -0.04], "O6": [0.03, -0.03], "O5": [0.03, -0.03]}, "list_of_orders": [{"order": "the ground state's order (spins opposed in all of the Fe–Fe pairs at 5.64 Å, half at 5.69 Å and none at 7.02 Å)", "energy_meV_per_magnetic_atom": -3.0}, {"order": "spins opposed in all of the Fe–Fe pairs at 5.64 Å, half at 5.69 Å and all at 7.02 Å", "energy_meV_per_magnetic_atom": -2.9}, {"order": "spins opposed in none of the Fe–Fe pairs at 5.64 Å, all at 5.69 Å and none at 7.02 Å", "energy_meV_per_magnetic_atom": -1.2}, {"order": "spins opposed in none of the Fe–Fe pairs at 5.64 Å, all at 5.69 Å and all at 7.02 Å", "energy_meV_per_magnetic_atom": -0.9}, {"order": "parallel spins", "energy_meV_per_magnetic_atom": 0}]}, "structure": {"cell": {"a": 5.655, "b": 5.675, "c": 7.008, "alpha": 89.04, "beta": 88.92, "gamma": 60.55}, "sites": [["Sr", "1a", 0, 0, 0], ["Sr", "2i", 0.3359, 0.3336, 0.6669], ["Fe", "1b", 0, 0, 0.5], ["Nb", "2i", 0.3285, 0.3305, 0.1782], ["O", "1c", 0, 0.5, 0], ["O", "1d", 0.5, 0, 0], ["O", "1e", 0.5, 0.5, 0], ["O", "2i", 0.1341, 0.1788, 0.3111], ["O", "2i", 0.1776, 0.6488, 0.3297], ["O", "2i", 0.3586, 0.8542, 0.6651]], "relaxed_in": "r²SCAN+U (U = 2.5 eV on Fe)", "starting_structure": "a calculated one from the Alexandria database"}, "ground_state": {"method": "r²SCAN+U", "program": "dft", "energy_above_hull_meV_per_atom": 6}, "notes_on_the_results": {"notes": ["By their coarse meshes of k-points, the list's energies can be several meV off.", "The crystal's relaxation began in space group P-3m1 with 15 atoms in the primitive cell, and didn't keep that symmetry.", "The lowest calculated mixture of competing phases rests on the fitted energy of Fe, with which that metal's compounds are usually off by 0.1 eV for each of its atoms, and seldom by over 0.3. Alloys and other metal-rich compounds of Fe are left out in r²SCAN+U, and one of them might lower the mixture.", "Spins are parallel out to 5.66 Å, and opposed in all of the Fe–Fe pairs at 5.68 Å and in all at 5.71 Å. The spins form alternating (010) layers, 4.9 Å apart.", "This is the lowest state found from seven collinear starts. The list's distances and energies, per Fe, are from rougher runs with fewer k-points, on the structure to which parallel spins first relaxed. With the two compared states relaxed and with the full k-points, this state lies 5.2 meV per Fe below parallel spins. The list leaves out further states, from −0.8 up.", "Parallel spins gain 15.2 meV per Fe by a distortion that changes the crystal's symmetry, to which an opposed order led, and the comparison allows for that.", "The electrons with a U may settle in several states, and this is the lowest that a search found in this cell. The orbitals with a U have less symmetry than the starting structure, and the atoms were free to follow. A run that starts from free atoms' orbitals, with high parallel spins, ends instead in a metal. That lies 19 meV per atom above the lowest state that a search of the orbitals finds, with both on a starting guess that a learned potential had relaxed and DFT hadn't."]}}